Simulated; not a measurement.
{"formula": "CuAuAl2O4", "space_group": "P-6m2", "property": "quasiparticle band gap", "method": {"name": "G₀W₀ from r²SCAN with the DFT code's correction for the incomplete basis, without phonons or spin–orbit coupling, but for the values that name the coupling", "program": "The DFT code, with the basis correction from", "known_error": "In our tests on 40 compounds of Cu, G₀W₀ from r²SCAN with the basis correction and the self-energy's diagonal alone missed 26 measured band gaps by 0.3 eV on average (by 14% in the median) and by 0.8 at worst, and was too wide in 6 and too narrow in 20. It lay from 0.19 eV below to 0.78 eV above the 14 measured optical gaps, which excitons can lower, and differed from them by 7% in the median. Spin–orbit coupling was included in those tests."}, "notes": ["For the gap with spin–orbit coupling, each band edge is moved as the coupling moves it in r²SCAN.", "Excitons absorb light below this gap: by some tens of meV in a covalent semiconductor, by up to several tenths of an eV in an oxide, and by 1 to 4 eV where molecular ions or separate groups, such as NO₂⁻ or VO₄³⁻, hold them.", "Coordinates of k are in the reciprocal axes of the conventional cell.", "The remaining notes are on the crystal's structure and ground state.", "r²SCAN binds monovalent Cu in oxides too weakly against divalent Cu and the metal, by about 0.1 eV for each Cu atom in our test against measurement. So it makes Cu₂O unstable against CuO and Cu, though the real one is stable."], "caution": "Some of these results are doubtful; see the notes after them.", "values": {"band_gap_eV": 2.39, "gap_type": "indirect", "valence_top_at": null, "conduction_bottom_at": "Γ", "least_direct_gap_eV": 3.22, "least_direct_gap_at": "L", "numerical_error_eV": 0.25, "quasiparticle_weight_at_valence_top": 0.74, "quasiparticle_weight_at_conduction_bottom": 0.75, "gap_between_the_same_states_in_r²SCAN_eV": null, "gap_between_the_same_states_with_bare_exchange_eV": null, "band_gap_with_spin_orbit_eV": 2.3, "least_direct_gap_with_spin_orbit_eV": 2.91}, "structure": {"cell": {"a": 2.875, "c": 11.766}, "sites": [["Cu", "1a", 0, 0, 0], ["Au", "1d", "1/3", "2/3", 0.5], ["Al", "2i", "2/3", "1/3", 0.2394], ["O", "2g", 0, 0, 0.158], ["O", "2h", "1/3", "2/3", 0.3198]], "relaxed_in": "r²SCAN", "starting_structure": "a calculated one from the Open Quantum Materials Database"}, "ground_state": {"method": "r²SCAN", "program": "dft", "energy_above_hull_meV_per_atom": 77, "band_gap_eV": 1.38, "band_gap_with_spin_orbit_eV": 1.29, "magnetic_order": "none"}, "notes_on_the_results": {"notes": ["In r²SCAN the valence-band top is at L, where G₀W₀'s band is too near its own top to tell which is higher.", "On 243 k-points, with the screening and the empty bands cut off at 100 eV, G₀W₀'s gap is an unconverged 2.20 eV between the final edge states. Extrapolating the mesh, from 128 and 243 points, changes that by 0.00 eV. The DFT code's own correction for the incomplete basis, taken from two further runs on that finer mesh, one without it and one with it and with the program's own choice of bands and screening cutoff, changes it by +0.19 eV. An edge lies between the mesh's points, where the correction is interpolated. The numerical error is about ±0.25 eV, mostly from the basis. The basis's share of that error isn't measured for this crystal, but is taken as 40% of the correction, and at least 0.25 eV.", "The compact d levels of Au and Cu converge very slowly with the basis in GW, so where they form a band edge, the gap rests on the DFT code's correction for that basis, and may be off by a few tenths of an eV. Its accuracy isn't established for Au, where the error may be larger.", "As is usual, this G₀W₀ takes only the self-energy's diagonal, and linearises the quasiparticle equation. The weights Z are from the runs without the basis correction.", "The DFT code gives the quasiparticle levels and their correction for the basis, and our own scripts extrapolate them in k-points and interpolate them onto a denser mesh of k-points."]}, "run_times": {"this_property": ["G₀W₀@r²SCAN quasiparticle energies with their ground state (8 atoms, 128 k-points, 225 bands, 100 eV screening cutoff): 42 s on 4 vCPUs (Intel Xeon).", "G₀W₀@r²SCAN quasiparticle energies with their ground state (8 atoms, 243 k-points, 225 bands, 100 eV screening cutoff): 13 s on 16 vCPUs (Intel Xeon).", "r²SCAN single point with band energies, 2 runs (8 atoms, 128 k-points): 8 s (bands at 39 k-points) and 10 s (bands at 1 k-point) on 4 vCPUs (Intel Xeon).", "G₀W₀@r²SCAN quasiparticle energies without the basis correction, with their ground state (8 atoms, 243 k-points, 225 bands, 100 eV screening cutoff): 44 s on 4 vCPUs (Intel Xeon).", "G₀W₀@r²SCAN quasiparticle energies with the basis correction, with their ground state (8 atoms, 243 k-points, 160 bands, 100 eV screening cutoff): 54 s on 4 vCPUs (Intel Xeon).", "r²SCAN+SOC single point with band energies (8 atoms, 128 k-points, with a search for the band edges over many further k-points): 10 s on 16 vCPUs (Intel Xeon).", "Together these used 17 vCPU-minutes."]}}